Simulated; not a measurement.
{"formula": "CsTiSe2S", "space_group": "P-1", "property": "spin–orbit splittings at the band edges", "method": {"name": "r²SCAN with spin–orbit coupling", "program": "dft", "known_error": "In our tests on 11 semiconductors with no atom heavier than tellurium, r²SCAN's split-off energies were typically 5% under the measured ones (in Carrier and Wei, arXiv:cond-mat/0403409), while its gaps are usually too narrow, and its spin splittings have had only one test against measurement (Sakano et al., arXiv:1205.3005)."}, "notes": ["The bands, and so the gap, were made self-consistent with spin–orbit coupling, with no atom moved.", "The crystal has an inversion, which with time reversal keeps every level twofold, so no band's spins are split.", "Coordinates of k are in the reciprocal axes of the conventional cell."], "caution": "The crystal's structure or ground state is in some doubt; see the notes after the results.", "structure": {"cell": {"a": 6.35, "b": 8.022, "c": 7.64, "alpha": 120.09, "beta": 108.21, "gamma": 96.68}, "sites": [["Cs", "2i", 0.2735, 0.1379, 0.3027], ["Ti", "2i", 0.2197, 0.5022, 0.9362], ["Se", "2i", 0.1859, 0.6024, 0.6673], ["Se", "2i", 0.3731, 0.2271, 0.8803], ["S", "2i", 0.1783, 0.6835, 0.2642]], "relaxed_in": "r²SCAN+rVV10", "starting_structure": "a guess, made by putting other elements into another crystal's structure, and relaxing or resizing it with learned potentials"}, "values": {"r²SCAN_gap_without_the_coupling_eV": 1.05, "r²SCAN_gap_with_the_coupling_eV": 1.04, "valence_top_at": "near k = (0.37, −0.35, 0.15)", "conduction_bottom_at": "zone-boundary point k = (0.5, 0, −0.5)", "valence_spin_splitting_meV": 0, "valence_spin_splitting_coefficient_α_eV_Å": 0, "conduction_spin_splitting_meV": 0, "conduction_spin_splitting_coefficient_α_eV_Å": 0}, "ground_state": {"method": "r²SCAN+rVV10", "program": "dft", "energy_above_hull_meV_per_atom": 4, "magnetic_order": "none"}, "notes_on_the_results": {"notes": ["Without the coupling, neither edge is a threefold level that lies clear of the other bands, so no split-off energy is given.", "The remaining notes are on the crystal's structure and ground state.", "The crystal's relaxation moved far from the starting structure.", "At its size, the gap in r²SCAN+rVV10 is typically 20 to 40% too narrow, by our tests, and can be under half the real one."]}, "run_times": {"this_property": ["r²SCAN single point (10 atoms, 36 k-points): 7 s on 4 vCPUs (AMD EPYC).", "r²SCAN single point (10 atoms, 150 k-points): 11 s on 16 vCPUs (Intel Xeon).", "r²SCAN single point with band energies, 2 runs (10 atoms, 36 k-points): 8 s (bands at 68 k-points) and 10 s (bands at 156 k-points) on 16 vCPUs (Intel Xeon).", "r²SCAN single point with band energies (10 atoms, 36 k-points, bands at 45 k-points): 13 s on 4 vCPUs (Intel Xeon).", "r²SCAN+SOC single point with band energies (10 atoms, 36 k-points, with a search for the band edges over many further k-points): 18 s on 16 vCPUs (Intel Xeon).", "Together these used 14 vCPU-minutes."]}}